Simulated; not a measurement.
{"material": "amorphous Ti₀.₆Y₀.₄O₁.₈ on monolayer WS₂", "family": "amorphous insulators on monolayer channels", "design": {"channel": "WS2", "host": "Ti", "guest": "Y", "share": 0.4, "nitrogen": 0}, "what": "one periodic stack of amorphous Ti₀.₆Y₀.₄O₁.₈ and monolayer WS₂, with two interfaces", "formula": "Ti24W12Y16H8O76S24", "method": "A stack is periodic, with one perfect trigonal prismatic sheet of 12 formula units between the two faces of a film of the insulator. The film was melted and quenched alone by the learned potential PET-MAD, with every mass set to 25 u, and four hydrogens on each face, which extra anions balance (two H₂O in an oxide). Restraints kept it within 21 Å, the anions apart, and each hydrogen on an anion near its face. That potential, with D3's dispersion, laid the sheet on the film and set the stack's height. Then r²SCAN+rVV10 relaxed its atoms for up to about eight steps at Γ, and r²SCAN at one other k-point lined up the sheet and the film's middle by the potentials at their atoms. The insulator's edges are medians over 6 cells of the glass alone, which PET-MAD quenched and r²SCAN relaxed. They are from PBE0 with 1/ε∞ of exact exchange, in one snapshot of PET-MAD's zero-point and 300 K vibrations. The sheet is cut from the 2H crystal, as r²SCAN+rVV10 relaxes that. Its edges are the free sheet's in HSE06, each moved as spin–orbit coupling moves r²SCAN's. The code is our DFT code, but for the crystal, the spin–orbit shifts and the glass's ε∞, which are VASP's.", "check_against_measurements": {"summary": "This method failed its check, against 20 barriers for holes by photoemission on MoS₂ and WS₂ of one or more layers. A change of insulator was 1.31 eV off (root mean square), where 0.5 was allowed and predicting no change gives 1.28. The values were 1.0 eV off, and the worst, one each of TiO₂ and ZnO, 2.5 eV. Three changes of channel on silica were 0.95 eV off, against 0.57. Six conduction edges by internal photoemission were from 0.4 eV too low to 1.4 eV too high. These figures are from before hydrogen was tethered to the anions in the melt. The channel's gap, which the barrier for electrons subtracts, is unchecked, as are the density, the permittivity and the bonds.", "properties": {}}, "caveats": ["The barriers rest on the dipoles of the film's faces, which the potential and the assumed amount of hydrogen set, and the standard errors leave that out. The potential feels no long-range field, and nothing keeps a film unpolarised. So a stack's barriers are for the film's middle, between faces whose own can differ by 2 eV. An insulator that is grown on a sheet may meet it quite differently, and its screening of the sheet's gap isn't included.", "A stack has a gap if r²SCAN gives it over 0.3 eV at its one k-point. The others are averaged in, and the mean is unsound if they are the majority.", "By our own rule, a cell is partly crystallised if its cations' strongest Bragg peak is over half a perfect crystal's. Glassy ones have 0.15 to 0.4 of it, and some lie between.", "The hybrid's gaps of these glasses can miss those of real films by about 2 eV either way. Silica's is 9.9 eV against a measured 8.9 (Afanas'ev and Stesmans, 2000).", "The quick quench leaves defects in some films, such as molecules of water, or silicon with under four anions."], "this_stack": {"electron_barrier_ev": 1.033, "hole_barrier_ev": 1.965, "r2scan_gap_at_one_k_point_ev": 2.346}, "mean_of_all_stacks": {"electron_barrier_ev": 1.082, "hole_barrier_ev": 1.915, "percent_with_a_gap": 100.0}, "partly_crystallised": false, "strongest_bragg_peak_of_the_cations": 0.25, "closest_pair_across_without_hydrogen": {"atoms": "S–O", "angstrom": 2.95}, "hydrogens_on_no_anion": 0, "oxygens_with_two_or_more_hydrogens": 0, "quench_ps": 14.7, "structure_from_learned_potential": {"lattice_angstrom": [[10.97, 0.0, 0.0], [-5.485, 9.5, 0.0], [0.0, 0.0, 23.809]], "sites_fractional": [["W", 0.1738, 0.6848, 0.0643], ["S", 0.8418, 0.3524, 0.9981], ["S", 0.8398, 0.3515, 0.129], ["W", 0.3406, 0.0187, 0.0634], ["S", 0.008, 0.6846, 0.9981], ["S", 0.0065, 0.685, 0.1294], ["W", 0.1731, 0.1837, 0.0634], ["S", 0.8405, 0.8516, 0.9979], ["S", 0.8408, 0.8516, 0.1293], ["W", 0.3407, 0.5207, 0.0635], ["S", 0.0068, 0.1842, 0.9989], ["S", 0.0078, 0.185, 0.1296], ["W", 0.508, 0.8523, 0.064], ["S", 0.1737, 0.5191, 0.9987], ["S", 0.1738, 0.5183, 0.1298], ["W", 0.5083, 0.3519, 0.0625], ["S", 0.174, 0.018, 0.9978], ["S", 0.1739, 0.0183, 0.1287], ["W", 0.6741, 0.685, 0.0637], ["S", 0.3396, 0.352, 0.9978], ["S", 0.341, 0.3535, 0.1267], ["W", 0.8402, 0.0178, 0.0639], ["S", 0.5077, 0.6861, 0.9981], ["S", 0.5078, 0.6861, 0.1298], ["W", 0.6742, 0.1854, 0.0628], ["S", 0.3408, 0.8514, 0.9985], ["S", 0.3413, 0.8533, 0.1295], ["W", 0.8403, 0.5184, 0.0634], ["S", 0.5068, 0.1844, 0.9971], ["S", 0.5079, 0.1858, 0.1281], ["W", 0.0069, 0.8511, 0.0635], ["S", 0.6744, 0.5189, 0.9973], ["S", 0.6726, 0.5171, 0.1286], ["W", 0.0076, 0.352, 0.0641], ["S", 0.6741, 0.0179, 0.9978], ["S", 0.6743, 0.0204, 0.1288], ["Y", 0.9371, 0.3172, 0.3914], ["O", 0.5568, 0.6105, 0.6388], ["O", 0.8647, 0.8701, 0.4746], ["Y", 0.6653, 0.9169, 0.7622], ["O", 0.4958, 0.8312, 0.3524], ["Y", 0.2969, 0.8516, 0.366], ["Ti", 0.3136, 0.6876, 0.7785], ["Y", 0.2407, 0.6519, 0.6104], ["O", 0.2163, 0.3712, 0.7273], ["O", 0.3454, 0.2049, 0.2291], ["O", 0.493, 0.1793, 0.6715], ["Ti", 0.5006, 0.7733, 0.2853], ["O", 0.5542, 0.2077, 0.7815], ["Ti", 0.1003, 0.3557, 0.8287], ["O", 0.5173, 0.6182, 0.2991], ["O", 0.5592, 0.9848, 0.6981], ["O", 0.3568, 0.0802, 0.538], ["O", 0.5884, 0.1365, 0.5846], ["O", 0.9299, 0.4279, 0.4753], ["O", 0.0575, 0.7762, 0.3367], ["O", 0.3174, 0.7521, 0.2716], ["O", 0.7061, 0.4753, 0.672], ["Ti", 0.8022, 0.5269, 0.6031], ["O", 0.0841, 0.2351, 0.6438], ["O", 0.5748, 0.3981, 0.5764], ["O", 0.75, 0.8685, 0.677], ["Y", 0.7498, 0.6775, 0.713], ["Ti", 0.7675, 0.4369, 0.4624], ["O", 0.6874, 0.496, 0.7781], ["O", 0.2172, 0.8719, 0.671], ["O", 0.8131, 0.1439, 0.6311], ["O", 0.8653, 0.4108, 0.5956], ["O", 0.023, 0.2437, 0.539], ["Ti", 0.4134, 0.5409, 0.6977], ["O", 0.8965, 0.967, 0.5808], ["O", 0.5103, 0.3581, 0.3356], ["O", 0.3728, 0.0689, 0.3301], ["O", 0.8341, 0.9539, 0.3515], ["O", 0.6675, 0.9802, 0.521], ["Ti", 0.6537, 0.1414, 0.6602], ["O", 0.0582, 0.5648, 0.679], ["O", 0.1971, 0.6534, 0.4151], ["Ti", 0.356, 0.2139, 0.3041], ["O", 0.2511, 0.1131, 0.7511], ["O", 0.6038, 0.6526, 0.5297], ["Y", 0.0999, 0.9177, 0.6024], ["O", 0.7247, 0.0948, 0.8212], ["O", 0.7538, 0.2808, 0.7144], ["O", 0.0222, 0.3609, 0.8964], ["Ti", 0.958, 0.0596, 0.5001], ["O", 0.1346, 0.0896, 0.5371], ["O", 0.3994, 0.4964, 0.4033], ["O", 0.6293, 0.4895, 0.4399], ["O", 0.7982, 0.8431, 0.8052], ["O", 0.7816, 0.3987, 0.3853], ["Ti", 0.4638, 0.2094, 0.5938], ["O", 0.539, 0.655, 0.7483], ["Ti", 0.2403, 0.2279, 0.6971], ["Y", 0.6526, 0.832, 0.59], ["O", 0.4506, 0.7486, 0.4678], ["Y", 0.3792, 0.9982, 0.7433], ["O", 0.7154, 0.1226, 0.3582], ["Ti", 0.4746, 0.4969, 0.5709], ["Y", 0.8057, 0.2214, 0.5359], ["O", 0.455, 0.8571, 0.7961], ["O", 0.9004, 0.662, 0.4251], ["O", 0.2125, 0.2343, 0.3354], ["O", 0.3349, 0.3785, 0.5213], ["Y", 0.0204, 0.0067, 0.778], ["Y", 0.4431, 0.9309, 0.5237], ["O", 0.1721, 0.9019, 0.4432], ["O", 0.4479, 0.8084, 0.594], ["O", 0.9589, 0.3534, 0.7848], ["O", 0.9624, 0.774, 0.7475], ["O", 0.3248, 0.6494, 0.7018], ["O", 0.298, 0.2079, 0.6208], ["Y", 0.9779, 0.8906, 0.3914], ["O", 0.1814, 0.7928, 0.5577], ["O", 0.9645, 0.2185, 0.3023], ["O", 0.0945, 0.1922, 0.831], ["O", 0.6572, 0.926, 0.2561], ["Ti", 0.2438, 0.0752, 0.4755], ["Ti", 0.2958, 0.5842, 0.454], ["O", 0.7661, 0.3727, 0.8601], ["Y", 0.071, 0.6645, 0.4867], ["Ti", 0.7879, 0.0519, 0.3077], ["O", 0.9923, 0.4932, 0.3216], ["O", 0.6535, 0.2573, 0.4803], ["O", 0.823, 0.5877, 0.5234], ["Ti", 0.914, 0.0408, 0.6577], ["O", 0.3059, 0.4688, 0.6129], ["O", 0.0599, 0.0135, 0.6795], ["O", 0.9216, 0.7064, 0.6339], ["Ti", 0.5878, 0.3433, 0.7267], ["Ti", 0.9053, 0.5984, 0.35], ["O", 0.9028, 0.095, 0.7328], ["O", 0.1959, 0.7628, 0.7715], ["O", 0.4384, 0.3733, 0.7087], ["Ti", 0.2605, 0.3111, 0.407], ["Y", 0.5559, 0.1981, 0.3921], ["O", 0.2556, 0.5412, 0.8257], ["Ti", 0.1833, 0.2806, 0.5738], ["Ti", 0.0762, 0.7261, 0.7099], ["Ti", 0.7255, 0.666, 0.471], ["O", 0.3675, 0.2165, 0.4319], ["Y", 0.9838, 0.3404, 0.6945], ["Ti", 0.5785, 0.5574, 0.3585], ["O", 0.4665, 0.9906, 0.4307], ["O", 0.6646, 0.72, 0.4072], ["O", 0.2075, 0.5726, 0.5198], ["Ti", 0.7517, 0.255, 0.801], ["Y", 0.6501, 0.9235, 0.4269], ["O", 0.7581, 0.6094, 0.3258], ["O", 0.0974, 0.1017, 0.4377], ["O", 0.1447, 0.3748, 0.426], ["O", 0.8673, 0.129, 0.454], ["H", 0.286, 0.7655, 0.2354], ["H", 0.0793, 0.5418, 0.301], ["H", 0.0536, 0.2182, 0.3038], ["H", 0.3528, 0.2783, 0.2042], ["H", 0.7094, 0.4766, 0.8157], ["H", 0.7661, 0.7678, 0.8319], ["H", 0.9696, 0.2706, 0.9145], ["H", 0.8501, 0.4047, 0.8828]]}, "structure_after_r2scan": {"lattice_angstrom": [[10.97, 0.0, 0.0], [-5.485, 9.5, 0.0], [0.0, 0.0, 23.809]], "sites_fractional": [["W", 0.175, 0.712, 0.0664], ["S", 0.8431, 0.3796, 0.0005], ["S", 0.8414, 0.3786, 0.1322], ["W", 0.342, 0.046, 0.0661], ["S", 0.0086, 0.7121, 0.0003], ["S", 0.0082, 0.7121, 0.1323], ["W", 0.1752, 0.2112, 0.0665], ["S", 0.8411, 0.8787, 0.0006], ["S", 0.8418, 0.8779, 0.1327], ["W", 0.3416, 0.5472, 0.066], ["S", 0.0076, 0.21, 0.0021], ["S", 0.0087, 0.2118, 0.1328], ["W", 0.509, 0.8796, 0.0665], ["S", 0.1745, 0.5457, 0.0003], ["S", 0.1752, 0.546, 0.1326], ["W", 0.5093, 0.379, 0.0657], ["S", 0.1751, 0.0454, 0.0002], ["S", 0.1745, 0.0441, 0.132], ["W", 0.675, 0.7119, 0.0666], ["S", 0.3411, 0.3791, 0.0002], ["S", 0.3426, 0.3814, 0.1305], ["W", 0.8409, 0.0445, 0.0672], ["S", 0.509, 0.7131, 0.0004], ["S", 0.5082, 0.7127, 0.1326], ["W", 0.6756, 0.2124, 0.0656], ["S", 0.3419, 0.8787, 0.0005], ["S", 0.3419, 0.8794, 0.1323], ["W", 0.8417, 0.5456, 0.0663], ["S", 0.5086, 0.212, 0.9997], ["S", 0.5101, 0.2126, 0.1314], ["W", 0.0083, 0.8786, 0.0662], ["S", 0.6757, 0.5462, 0.0001], ["S", 0.6748, 0.5447, 0.1322], ["W", 0.0089, 0.3791, 0.0667], ["S", 0.6758, 0.0452, 0.0002], ["S", 0.6749, 0.0469, 0.1323], ["Y", 0.9378, 0.3076, 0.3905], ["O", 0.5564, 0.6025, 0.638], ["O", 0.8648, 0.8606, 0.4742], ["Y", 0.6642, 0.9083, 0.7613], ["O", 0.4958, 0.8212, 0.3523], ["Y", 0.2955, 0.8427, 0.3646], ["Ti", 0.3118, 0.6789, 0.7773], ["Y", 0.2388, 0.6468, 0.6101], ["O", 0.216, 0.362, 0.7264], ["O", 0.3441, 0.2172, 0.2284], ["O", 0.4922, 0.1701, 0.6704], ["Ti", 0.4987, 0.7644, 0.285], ["O", 0.5531, 0.1975, 0.7796], ["Ti", 0.0973, 0.3486, 0.829], ["O", 0.516, 0.6095, 0.2979], ["O", 0.5587, 0.975, 0.6965], ["O", 0.3562, 0.0712, 0.5374], ["O", 0.5906, 0.131, 0.5836], ["O", 0.9296, 0.4181, 0.4739], ["O", 0.0574, 0.7677, 0.3358], ["O", 0.3135, 0.7425, 0.2732], ["O", 0.7049, 0.466, 0.6704], ["Ti", 0.8021, 0.5193, 0.6019], ["O", 0.0844, 0.2274, 0.6423], ["O", 0.5728, 0.3895, 0.5745], ["O", 0.7507, 0.8605, 0.6764], ["Y", 0.7472, 0.6674, 0.7122], ["Ti", 0.7679, 0.4272, 0.4604], ["O", 0.687, 0.487, 0.7767], ["O", 0.2182, 0.8636, 0.6697], ["O", 0.8135, 0.1363, 0.63], ["O", 0.8677, 0.4046, 0.5947], ["O", 0.0227, 0.2345, 0.5378], ["Ti", 0.4112, 0.5308, 0.6967], ["O", 0.8968, 0.9585, 0.5802], ["O", 0.5089, 0.3495, 0.336], ["O", 0.3715, 0.0609, 0.3283], ["O", 0.832, 0.9458, 0.3519], ["O", 0.6686, 0.9733, 0.5207], ["Ti", 0.6531, 0.1325, 0.6591], ["O", 0.0563, 0.5563, 0.679], ["O", 0.2002, 0.6468, 0.415], ["Ti", 0.355, 0.2079, 0.3038], ["O", 0.2518, 0.1048, 0.7502], ["O", 0.6053, 0.6453, 0.5293], ["Y", 0.0996, 0.9098, 0.602], ["O", 0.7243, 0.0859, 0.82], ["O", 0.7534, 0.2724, 0.7133], ["O", 0.0155, 0.3554, 0.8959], ["Ti", 0.9579, 0.0505, 0.4993], ["O", 0.1351, 0.0823, 0.5364], ["O", 0.4019, 0.4908, 0.4028], ["O", 0.6297, 0.481, 0.4384], ["O", 0.7976, 0.8341, 0.8028], ["O", 0.7814, 0.3889, 0.3837], ["Ti", 0.4639, 0.201, 0.5924], ["O", 0.5375, 0.646, 0.747], ["Ti", 0.2397, 0.2191, 0.6961], ["Y", 0.6522, 0.8245, 0.5894], ["O", 0.4528, 0.7409, 0.4682], ["Y", 0.3785, 0.9882, 0.7422], ["O", 0.7149, 0.114, 0.3577], ["Ti", 0.4745, 0.4901, 0.57], ["Y", 0.8071, 0.2142, 0.5349], ["O", 0.4542, 0.849, 0.7945], ["O", 0.9007, 0.6527, 0.4232], ["O", 0.2127, 0.2265, 0.3364], ["O", 0.3335, 0.3755, 0.5194], ["Y", 0.0202, 0.9991, 0.7769], ["Y", 0.4444, 0.9235, 0.5223], ["O", 0.1713, 0.8913, 0.4419], ["O", 0.4468, 0.7995, 0.5926], ["O", 0.9581, 0.3451, 0.7836], ["O", 0.9616, 0.7672, 0.7455], ["O", 0.3232, 0.6408, 0.7012], ["O", 0.2998, 0.2029, 0.6195], ["Y", 0.976, 0.88, 0.3904], ["O", 0.1792, 0.7849, 0.557], ["O", 0.964, 0.2089, 0.3016], ["O", 0.0917, 0.1856, 0.83], ["O", 0.6553, 0.9167, 0.256], ["Ti", 0.2412, 0.0639, 0.4746], ["Ti", 0.2973, 0.5771, 0.4543], ["O", 0.7667, 0.3653, 0.8583], ["Y", 0.0711, 0.6559, 0.4858], ["Ti", 0.7869, 0.0431, 0.3073], ["O", 0.9972, 0.4859, 0.3224], ["O", 0.6536, 0.2481, 0.4788], ["O", 0.8223, 0.5774, 0.5217], ["Ti", 0.9131, 0.0332, 0.6565], ["O", 0.3052, 0.4619, 0.6121], ["O", 0.0611, 0.0084, 0.6789], ["O", 0.9212, 0.6982, 0.6323], ["Ti", 0.5866, 0.3336, 0.7255], ["Ti", 0.9059, 0.5899, 0.3483], ["O", 0.9024, 0.0879, 0.7315], ["O", 0.1957, 0.7564, 0.7708], ["O", 0.439, 0.3655, 0.7074], ["Ti", 0.2648, 0.306, 0.4075], ["Y", 0.5556, 0.1888, 0.3906], ["O", 0.254, 0.5315, 0.8242], ["Ti", 0.1836, 0.2738, 0.5731], ["Ti", 0.0763, 0.7188, 0.7093], ["Ti", 0.725, 0.656, 0.4705], ["O", 0.3669, 0.2065, 0.432], ["Y", 0.9834, 0.3319, 0.6936], ["Ti", 0.5801, 0.5508, 0.3574], ["O", 0.4668, 0.9812, 0.4292], ["O", 0.6682, 0.7122, 0.4058], ["O", 0.207, 0.5662, 0.5196], ["Ti", 0.7511, 0.2462, 0.7996], ["Y", 0.6509, 0.9154, 0.4259], ["O", 0.758, 0.5998, 0.324], ["O", 0.0952, 0.0903, 0.4371], ["O", 0.146, 0.3666, 0.4258], ["O", 0.8672, 0.1205, 0.453], ["H", 0.2777, 0.7552, 0.2381], ["H", 0.0851, 0.535, 0.3022], ["H", 0.0543, 0.2111, 0.3032], ["H", 0.3509, 0.3003, 0.2108], ["H", 0.7111, 0.4697, 0.8143], ["H", 0.7672, 0.7607, 0.8304], ["H", 0.9638, 0.2634, 0.9129], ["H", 0.8491, 0.3927, 0.8816]]}, "definitions": "The barrier for holes is the channel's valence edge less the insulator's, and that for electrons is the insulator's conduction edge less the channel's. By our own rule, the glass's valence edge passes over one filled level for every 20 anions, which in oxides usually puts it 0.2 to 0.7 eV under the highest, and with nitrogen can put it further. Its conduction edge passes over up to as many empty levels that are spread over fewer than ten atoms.", "run_times": ["r²SCAN and HSE06 on the channel in our DFT code, 2 runs (3 to 12 atoms): 22 to 28 s each on 16 vCPUs (AMD EPYC, Intel Xeon).", "melt, quench and vibrations of the glass with PET-MAD, 6 runs (98 atoms): 1,936 to 2,183 s each on 4 vCPUs (AMD EPYC).", "r²SCAN relaxation of the glass in our DFT code, 6 runs (98 atoms): 217 to 572 s each on 16 vCPUs (AMD EPYC, Intel Xeon).", "levels of the glass in our DFT code, once with HSE06 and twice with dielectric-dependent PBE0, 6 runs (98 atoms): 278 to 451 s each on 16 vCPUs (AMD EPYC).", "melt and quench of the film with PET-MAD, 16 runs (124 atoms): 1,839 to 3,782 s each on 4 vCPUs (AMD EPYC).", "relaxation of the sheet on the film with PET-MAD and D3, 16 runs (160 atoms): 332 to 733 s each on 4 vCPUs (AMD EPYC, Intel Xeon).", "r²SCAN+rVV10 relaxation of the stack in our DFT code, 16 runs (160 atoms): 65 to 120 s each on 16 vCPUs (AMD EPYC, Intel Xeon)."]}